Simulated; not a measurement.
{"series": "Si(CH3)3(OC(CH3)(CHC(CH3)(O)))* → acac* + Si(CH3)3* (acac is acetylacetonate, C5H7O2), on the clean faces of conductors", "what_changes": "the face", "about": "These values are gathered from the members' own records, and the series may have further members that aren't given here. A pair of members is compared in the methods that have both. The methods disagree on it if two put it in opposite orders, each by more than any stated margin, and it's otherwise too close to tell if one is within that margin. Signs are counted likewise. A percentage is null where the mean size is within the margin. Agreement between methods doesn't show that they're right.", "quantities": [{"quantity": "the reaction's energy, in eV", "methods_and_checks": ["Plane-wave PAW DFT. rev-vdW-DF2 made the structures and vibrations, from starts that learned potentials proposed, and r²SCAN+rVV10, optB88-vdW and RPBE are single points on those structures. optB88-vdW is close kin to rev-vdW-DF2, so their agreement shows little, and RPBE has no dispersion, so it binds large fragments too weakly. A star marks what is adsorbed. Each fragment is alone in its cell on a clean face, where a film that grows is crowded and rough. Energies are electronic, with no zero-point energy unless they say so. Against 9 binding energies of H, O and small molecules on Ru, Rh and Ir, derived from measurements, the mean absolute error was 0.33 eV (29% of the mean size) in rev-vdW-DF2, 0.49 (43%) in r²SCAN+rVV10, 0.33 (29%) in optB88-vdW and 0.29 (25%) in RPBE. In rev-vdW-DF2, all of them were too strong. RPBE's error is mostly that of NH₃ and two alkanes, which it binds too weakly or not at all. In rev-vdW-DF2, 7 differences between them of over 0.2 eV (0.61 on average) were 25% off, and 100% had the right sign. So rev-vdW-DF2 missed our pass mark (0.2 eV and 25%, with differences under 50% off and 85% right in sign). Trends between faces are barely tested. No measured case had a halogen, a precursor or a large ligand, or was on Mo or a compound."], "members": [{"member": "Co(0001)", "note": "Si(CH3)3(OC(CH3)(CHC(CH3)(O)))* is taken as it lands from the gas, with no full bond from its Si to the slab. A form with one may be much lower, and may be the one in which it lands on another face.", "rev-vdW-DF2": 0.06, "r²SCAN+rVV10": -0.07, "optB88-vdW": 0.18, "RPBE": 0.06}, {"member": "Cu(111)", "note": "Si(CH3)3(OC(CH3)(CHC(CH3)(O)))* is taken as it lands from the gas, with no full bond from its Si to the slab. A form with one may be much lower, and may be the one in which it lands on another face.", "rev-vdW-DF2": 0.55, "r²SCAN+rVV10": 0.24, "optB88-vdW": 0.63, "RPBE": 0.91}, {"member": "Ir(111)", "note": "Si(CH3)3(OC(CH3)(CHC(CH3)(O)))* is taken as it lands from the gas, with no full bond from its Si to the slab. A form with one may be much lower, and may be the one in which it lands on another face.", "rev-vdW-DF2": -0.03, "r²SCAN+rVV10": -0.04, "optB88-vdW": 0.04, "RPBE": -0.09}, {"member": "Mo(110)", "note": "Si(CH3)3(OC(CH3)(CHC(CH3)(O)))* is taken as it lands from the gas, with no full bond from its Si to the slab. A form with one may be much lower, and may be the one in which it lands on another face.", "rev-vdW-DF2": -0.63, "r²SCAN+rVV10": -0.7, "optB88-vdW": -0.47, "RPBE": -0.65}, {"member": "Ni(111)", "note": "Si(CH3)3(OC(CH3)(CHC(CH3)(O)))* is taken as it lands from the gas, with no full bond from its Si to the slab. A form with one may be much lower, and may be the one in which it lands on another face.", "rev-vdW-DF2": 0.19, "r²SCAN+rVV10": 0.16, "optB88-vdW": 0.3, "RPBE": 0.26}, {"member": "Pt(111)", "note": "Si(CH3)3(OC(CH3)(CHC(CH3)(O)))* is taken as it lands from the gas, with no full bond from its Si to the slab. A form with one may be much lower, and may be the one in which it lands on another face.", "rev-vdW-DF2": 0.02, "r²SCAN+rVV10": -0.1, "optB88-vdW": 0.1, "RPBE": 0.16}, {"member": "Ru(0001)", "note": "Si(CH3)3(OC(CH3)(CHC(CH3)(O)))* is taken as it lands from the gas, with no full bond from its Si to the slab. A form with one may be much lower, and may be the one in which it lands on another face.", "rev-vdW-DF2": -0.14, "r²SCAN+rVV10": -0.25, "optB88-vdW": 0.1, "RPBE": 0.04}], "agreement": {"margin": 0.05, "all methods but RPBE": {"on_each_member's_sign": {"agree": 3, "disagree": 3, "too_close_to_tell": 1}, "on_each_pair's_order": {"agree": 16, "disagree": 2, "too_close_to_tell": 3}}, "all methods": {"on_each_member's_sign": {"agree": 3, "disagree": 3, "too_close_to_tell": 1}, "on_each_pair's_order": {"agree": 15, "disagree": 3, "too_close_to_tell": 3}}, "r²SCAN+rVV10 against rev-vdW-DF2": {"on_each_member's_sign": {"agree": 4, "disagree": 1, "too_close_to_tell": 2}, "on_each_pair's_order": {"agree": 18, "disagree": 0, "too_close_to_tell": 3}, "mean_difference": -0.111, "mean_absolute_difference_as_percent_of_the_mean_size": 48.1, "mean_absolute_difference_in_changes_between_members_as_percent_of_their_mean_size": 26.8}, "optB88-vdW against rev-vdW-DF2": {"on_each_member's_sign": {"agree": 4, "disagree": 1, "too_close_to_tell": 2}, "on_each_pair's_order": {"agree": 17, "disagree": 1, "too_close_to_tell": 3}, "mean_difference": 0.123, "mean_absolute_difference_as_percent_of_the_mean_size": 53.1, "mean_absolute_difference_in_changes_between_members_as_percent_of_their_mean_size": 16.6}, "RPBE against rev-vdW-DF2": {"on_each_member's_sign": {"agree": 4, "disagree": 0, "too_close_to_tell": 3}, "on_each_pair's_order": {"agree": 17, "disagree": 1, "too_close_to_tell": 3}, "mean_difference": 0.0957, "mean_absolute_difference_as_percent_of_the_mean_size": 51.2, "mean_absolute_difference_in_changes_between_members_as_percent_of_their_mean_size": 42.0}}}, {"quantity": "the barrier, as the rise from the reactants to the highest of them, the top and the products, in eV", "methods_and_checks": ["Plane-wave PAW DFT. rev-vdW-DF2 made the structures and vibrations, from starts that learned potentials proposed, and r²SCAN+rVV10, optB88-vdW and RPBE are single points on those structures. optB88-vdW is close kin to rev-vdW-DF2, so their agreement shows little, and RPBE has no dispersion, so it binds large fragments too weakly. A star marks what is adsorbed. Each fragment is alone in its cell on a clean face, where a film that grows is crowded and rough. Energies are electronic, with no zero-point energy unless they say so. Against 15 barriers of small molecules on Ru, Rh, Ir and NiAl, derived from measurements (three are those of functionals that match molecular beams, one of them RPBE), the mean absolute error was 0.41 eV (46% of the mean size) in rev-vdW-DF2, 0.50 (55%) in r²SCAN+rVV10, 0.35 (39%) in optB88-vdW and 0.16 (18%) in RPBE. On average rev-vdW-DF2 put the 7 from the gas 0.56 eV (77%) too low, the 5 splittings on the surface 0.29 eV (31%) too low and the 3 recombinations 0.28 eV (22%) too high. In rev-vdW-DF2, 29 differences between them of over 0.2 eV (0.87 on average) were 58% off, and 86% had the right sign. So rev-vdW-DF2 missed our pass mark (0.2 eV and 25%, with differences under 50% off and 85% right in sign). RPBE met it. Trends between faces are barely tested. No measured case had a halogen, a precursor or a large ligand, or was on Mo or a silicide."], "members": [{"member": "Co(0001)", "note": "Si(CH3)3(OC(CH3)(CHC(CH3)(O)))* is taken as it lands from the gas, with no full bond from its Si to the slab. A form with one may be much lower, and may be the one in which it lands on another face.", "rev-vdW-DF2": 1.09, "r²SCAN+rVV10": 1.08, "optB88-vdW": 1.14, "RPBE": 1.34}, {"member": "Cu(111)", "note": "Si(CH3)3(OC(CH3)(CHC(CH3)(O)))* is taken as it lands from the gas, with no full bond from its Si to the slab. A form with one may be much lower, and may be the one in which it lands on another face.", "rev-vdW-DF2": 1.54, "r²SCAN+rVV10": 1.47, "optB88-vdW": 1.56, "RPBE": 2.14}, {"member": "Ir(111)", "note": "Si(CH3)3(OC(CH3)(CHC(CH3)(O)))* is taken as it lands from the gas, with no full bond from its Si to the slab. A form with one may be much lower, and may be the one in which it lands on another face.", "rev-vdW-DF2": 1.27, "r²SCAN+rVV10": 1.39, "optB88-vdW": 1.33, "RPBE": 1.39}, {"member": "Mo(110)", "note": "Si(CH3)3(OC(CH3)(CHC(CH3)(O)))* is taken as it lands from the gas, with no full bond from its Si to the slab. A form with one may be much lower, and may be the one in which it lands on another face. On PET-MAD the molecule broke as it landed in 17 of 112 tries, so it probably also has a faster way to split than this one.", "rev-vdW-DF2": 0.63, "r²SCAN+rVV10": 0.69, "optB88-vdW": 0.71, "RPBE": 0.85}, {"member": "Ni(111)", "note": "Si(CH3)3(OC(CH3)(CHC(CH3)(O)))* is taken as it lands from the gas, with no full bond from its Si to the slab. A form with one may be much lower, and may be the one in which it lands on another face.", "rev-vdW-DF2": 1.12, "r²SCAN+rVV10": 1.16, "optB88-vdW": 1.17, "RPBE": 1.45}, {"member": "Pt(111)", "note": "Si(CH3)3(OC(CH3)(CHC(CH3)(O)))* is taken as it lands from the gas, with no full bond from its Si to the slab. A form with one may be much lower, and may be the one in which it lands on another face.", "rev-vdW-DF2": 1.23, "r²SCAN+rVV10": 1.22, "optB88-vdW": 1.31, "RPBE": 1.71}, {"member": "Ru(0001)", "note": "Si(CH3)3(OC(CH3)(CHC(CH3)(O)))* is taken as it lands from the gas, with no full bond from its Si to the slab. A form with one may be much lower, and may be the one in which it lands on another face.", "rev-vdW-DF2": 0.98, "r²SCAN+rVV10": 0.94, "optB88-vdW": 1.14, "RPBE": 1.32}], "agreement": {"margin": 0.05, "all methods but RPBE": {"on_each_member's_sign": {"agree": 7, "disagree": 0}, "on_each_pair's_order": {"agree": 17, "disagree": 0, "too_close_to_tell": 4}}, "all methods": {"on_each_member's_sign": {"agree": 7, "disagree": 0}, "on_each_pair's_order": {"agree": 15, "disagree": 2, "too_close_to_tell": 4}}, "r²SCAN+rVV10 against rev-vdW-DF2": {"on_each_member's_sign": {"agree": 7, "disagree": 0}, "on_each_pair's_order": {"agree": 19, "disagree": 0, "too_close_to_tell": 2}, "mean_difference": 0.0129, "mean_absolute_difference_as_percent_of_the_mean_size": 4.5, "mean_absolute_difference_in_changes_between_members_as_percent_of_their_mean_size": 23.8}, "optB88-vdW against rev-vdW-DF2": {"on_each_member's_sign": {"agree": 7, "disagree": 0}, "on_each_pair's_order": {"agree": 17, "disagree": 0, "too_close_to_tell": 4}, "mean_difference": 0.0714, "mean_absolute_difference_as_percent_of_the_mean_size": 6.4, "mean_absolute_difference_in_changes_between_members_as_percent_of_their_mean_size": 14.8}, "RPBE against rev-vdW-DF2": {"on_each_member's_sign": {"agree": 7, "disagree": 0}, "on_each_pair's_order": {"agree": 16, "disagree": 1, "too_close_to_tell": 4}, "mean_difference": 0.334, "mean_absolute_difference_as_percent_of_the_mean_size": 29.8, "mean_absolute_difference_in_changes_between_members_as_percent_of_their_mean_size": 59.4}}}]}